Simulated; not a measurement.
{"formula": "InBr", "space_group": "I4_1/amd", "property": "electric field gradients and quadrupole couplings", "method": {"name": "r²SCAN+rVV10", "program": "dft", "known_error": "In our tests on 74 crystals, 83 quadrupole couplings of various elements lay typically 10% from the measured ones, and within 25% four times in five, though small ones can be far off."}, "notes": ["The gradients are for atoms at rest. Vzz is the tensor's principal value of largest size. A coupling is the size of eQVzz/h, for the isotope's tabulated quadrupole moment Q (Stone, IAEA, INDC(NDS)-0833, 2021).", "Spin–orbit coupling is left out, which can move the gradients at and beside In. In our tests it moved some heavy elements' by next to nothing, and Bi's in Bi₂Se₃ by over half.", "The remaining notes are on the crystal's structure and ground state.", "The gap of a halide in r²SCAN+rVV10 is typically 25 to 35% too narrow, by our tests."], "values": {"sites": {"In": {"Vzz_1e21_V_per_m2": -4.93, "asymmetry": 0.66, "isotope": "115In", "quadrupole_coupling_size_MHz": 92.1, "highest_NQR_line_MHz": 14.8}, "Br": {"Vzz_1e21_V_per_m2": 0.51, "asymmetry": 0.4, "Vzz_axis": "along c (towards a neighbouring In)", "isotope": "79Br", "quadrupole_coupling_size_MHz": 3.79, "highest_NQR_line_MHz": 1.94}}}, "measured": ["Measured on InBr (Cmcm): field gradient asymmetry 0.58 (for In, give or take 0.08, at room temperature, by solid-state NMR, on a powder).", "Measured on InBr (Cmcm): quadrupole coupling 67 MHz (for In, for ¹¹⁵In, at room temperature, by solid-state NMR, on a powder)."], "structure": {"origin_choice": 2, "cell": {"a": 4.516, "c": 24.469}, "sites": [["In", "8e", 0, 0.25, 0.0523], ["Br", "8e", 0, 0.25, 0.1742]], "relaxed_in": "r²SCAN+rVV10", "starting_structure": "a calculated one from the Alexandria database"}, "ground_state": {"method": "r²SCAN+rVV10", "program": "dft", "energy_above_hull_meV_per_atom": 0, "magnetic_order": "none"}, "notes_on_the_results": {"notes": ["By Löwdin's projections, Br's p orbital along the axis of Vzz holds 1.77 electrons, and the two across it 1.78 each on average. These counts move charge from anions to cations, so they compare only between sites with like neighbours, and to about 0.03 electron. In our tests an imbalance of under 0.2 electron followed the gradient poorly.", "The remaining notes are on the crystal's structure and ground state.", "The crystal's relaxation began in space group C2/c with 8 atoms in the primitive cell, and ended within 0.03 Å of the higher symmetry of space group I4_1/amd."]}, "run_times": {"this_property": ["r²SCAN+rVV10 single point with electric field gradients (8 atoms, 147 k-points): 28 s on 4 vCPUs (Intel Xeon).", "r²SCAN+rVV10 single point (8 atoms, 147 k-points): 36 s on 4 vCPUs (Intel Xeon).", "Together these used 4.3 vCPU-minutes."]}}